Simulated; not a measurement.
{"formula": "Tl2CoCl2F2", "space_group": "C2/m", "property": "relaxed structure and formation energy", "method": {"name": "r²SCAN+U+rVV10 (U = 2.3 eV on Co)", "program": "our DFT code", "known_error": "On oxides and halides with a U in our tests, it missed measured formation enthalpies by 0.03 eV per atom and volumes by 2% on average. Its competing phases and elements may have used any of our builds. Put on one zero, their energies agreed within 0.13 meV per atom in nine of ten, but about one magnetic run in fifty ended in another state."}, "notes": ["A learned potential took the relaxation's first steps, and DFT finished it. No distortion of lower symmetry was looked for, except any that an order of spins or orbitals brings, so the crystal may be unstable against one.", "The values with spin–orbit coupling rest on a further run, with no atom moved and the spins started along c. All the others leave it out. In our tests on six compounds, our DFT code and VASP differed by 0.01 eV per atom on average in the coupling's effect on the formation energy.", "The hull is built from a list of measured and predicted phases of these elements, in the same method. Most of those were relaxed by a learned potential and then loosely by DFT, which in a few left the potential's cell as it was.", "The energies of the metals with a U, and of O₂, F₂ and Cl₂, each have a shift that is fitted to measured formation enthalpies.", "In our tests on fluorides of Cr and Co, the method favoured the metal's higher valence by about 0.2 eV per metal atom, which bears on the energy above the hull.", "The formation energy is relative to hcp Tl, Co's fitted energy, Cl₂'s fitted energy and F₂'s fitted energy.", "Our list of phases has no other structure of this formula, so none was compared.", "Its gap is called direct or indirect in the zone of the magnetic cell, which is twice as large as the crystal's primitive cell and folds its bands.", "In our tests on five chlorides and bromides, the gap in r²SCAN with a U was up to 1.5 eV too narrow. We have tested no fluoride, whose gap may be several eV too narrow.", "r²SCAN+U+rVV10 can choose the wrong magnetic order, or give one to a crystal that really has none."], "caution": "Some of these results are doubtful; see the notes after them.", "structure": {"cell": {"a": 12.282, "b": 3.704, "c": 7.574, "beta": 120.29}, "sites": [["Tl", "4i", 0.1734, 0, 0.7101], ["Co", "2a", 0, 0, 0], ["Cl", "4i", 0.4498, 0, 0.7482], ["F", "4i", 0.1755, 0, 0.0575]], "relaxed_in": "r²SCAN+U+rVV10 (U = 2.3 eV on Co)", "before_relaxation": {"source": "a calculated one from the Alexandria database", "space_group": "C2/m", "cell": {"a": 12.707, "b": 3.805, "c": 7.699, "beta": 119.66}, "sites": [["Tl", "4i", 0.18, 0, 0.7164], ["Co", "2a", 0, 0, 0], ["Cl", "4i", 0.4529, 0, 0.7532], ["F", "4i", 0.1718, 0, 0.0594]]}}, "values": {"formation_energy_eV_per_atom": -1.622, "energy_above_hull_meV_per_atom": 43, "band_gap_eV": 3.25, "gap_is_direct": false, "least_direct_gap_eV": 3.31, "density_g_per_cm3": 6.44, "volume_Å3_per_atom": 21.25, "magnetic_order": "antiferromagnetic", "kind_of_order_is_decided_in_this_method": true, "net_moment_μB_per_formula_unit": 0.0, "formation_energy_with_spin_orbit_eV_per_atom": -1.569, "band_gap_with_spin_orbit_eV": 3.22, "dimensions_of_bonding": 2, "is_polar": false, "nearest_neighbours_Å": {"Co–F": 1.97, "Co–Cl": 2.5, "Tl–F": 2.58}, "neighbours": {"Tl": "3 F (2 at 2.58 and 1 at 2.62 Å) and 1 Cl at 3.26 Å [TlF₃Cl, all to one side, with angles of 65, 71, 92 and 115°; 4 more Cl at 3.44 to 3.53 Å]", "Co": "2 F at 1.97 Å (180° apart) and 4 Cl at 2.50 Å [CoF₂Cl₄ octahedron, angles 85 to 95°]", "Cl": "2 Co at 2.50 Å (95° apart) and 1 Tl at 3.26 Å", "F": "1 Co at 1.97 Å and 3 Tl (2 at 2.58 and 1 at 2.62 Å)"}, "shortest_distances_of_other_pairs_Å": {"Tl–Tl": 3.7, "Co–Co": 3.7, "Tl–Co": 3.75}, "lowest_mixture_of_other_formulas": [{"formula": "TlCl", "space_group": "Pm-3m", "share_of_atoms": 0.571, "formation_energy_eV_per_atom": -1.158, "structure_is_from": "the Materials Project"}, {"formula": "CoF2", "space_group": "P4_2/mnm", "share_of_atoms": 0.429, "formation_energy_eV_per_atom": -2.341, "structure_is_from": "the Materials Project"}], "energy_above_that_mixture_meV_per_atom": 43}, "notes_on_the_results": {"notes": ["Through its 1 Cl and 3 F, Tl shares edges with 2 Tl and 2 Co, and corners with 2 Tl (Tl–F–Tl 92°) and 1 Co. Through its 4 Cl and 2 F, Co shares edges with 4 Tl and 2 Co, and corners with 2 Tl.", "The strongest bonds, judged by their lengths, form layers, and the shortest contact between those is Tl–Cl at 3.53 Å.", "Occupations of the d shells' natural orbitals, out of 1 for each spin, with U = 2.3 eV on Co: Co, majority 1.00 × 4, 0.99 and minority 1.00, 0.99, 0.12, 0.10, 0.04.", "The electrons with a U may settle in several states, and this is the lowest that a search found in this cell."]}, "run_times": {"relaxation_and_ground_state": ["The learned potential PET-OMat, first guess at the structure, which DFT may not use (7 atoms): 8 s on 4 vCPUs (Intel Xeon).", "Our DFT code, r²SCAN+U+rVV10 single point, 14 runs: from 7 s (7 atoms, 60 k-points, light settings) to 28 s (7 atoms, 128 k-points, spin-polarised, light settings) on 4 vCPUs (Intel Xeon), summing to 4.5 min.", "Our DFT code, r²SCAN+U+rVV10 single point, 3 runs (spin-polarised, light settings): from 8 s (14 atoms, 36 k-points) to 27 s (28 atoms, 32 k-points) on 16 vCPUs (Intel Xeon), summing to 60 s.", "Our DFT code, r²SCAN+U+rVV10 search for the lowest filling of the orbitals, 2 runs (spin-polarised, light settings): 35 s (14 atoms, 12 k-points) and 2.9 min (7 atoms, 24 k-points) on 4 vCPUs (Intel Xeon).", "Our DFT code, r²SCAN+U+rVV10 relaxation, 4 runs (spin-polarised): from 15 s (14 atoms, 150 k-points, 2 steps) to 26 s (7 atoms, 288 k-points, 2 steps) on 16 vCPUs (Intel Xeon), summing to 76 s.", "Our DFT code, r²SCAN+U+rVV10 single point with band energies, 3 runs (14 atoms, spin-polarised): from 13 s (36 k-points, bands at 13 k-points) to 51 s (150 k-points, bands at 100 k-points) on 16 vCPUs (Intel Xeon), summing to 93 s.", "Our DFT code, r²SCAN+U+rVV10+SOC single point with band energies (14 atoms, 36 k-points, bands at 13 k-points): 26 s on 16 vCPUs (Intel Xeon).", "Together these used 1.7 vCPU-hours."]}}